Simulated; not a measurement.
{"formula": "SrCu2O2", "space_group": "I4_1/amd", "property": "core-level binding energy in X-ray photoemission", "of": {"line": "Sr 3d5/2"}, "method": {"name": "HSE06 without the valence electrons' spin–orbit coupling, with a core electron taken out of one atom in a supercell of 80 atoms, and the valence electrons relaxed (ΔSCF)", "program": "dft", "known_error": "In our tests without moments, this calculation in HSE06 put 15 measured lines of elements past Ti too low by 0.4 to 2.8 eV, so only differences between one element's crystals should be set against measurements."}, "notes": ["The hole leaves the supercell charged. The DFT code adds 0.35 eV for its periodic images, with the electrons' permittivity of 5.3 to 5.7 that it gives in r²SCAN.", "Counted from the valence band's top, an energy tells as much of that top as of the atom's charge, and a spectrum that is counted from the Fermi level would lie higher.", "The energies are the calculation's own, with no measured line to set their scale. In the supercell, the DFT code's search for a lower state of the electrons was off. Satellites, vibrations and surfaces are left out.", "The remaining notes are on the crystal's structure and ground state.", "r²SCAN binds monovalent Cu in oxides too weakly against divalent Cu and the metal, by about 0.1 eV for each Cu atom in our test against measurement. So it makes Cu₂O unstable against CuO and Cu, though the real one is stable.", "r²SCAN puts Cu's and Ag's filled d levels too high, so such a compound's gap is typically 0.8 to 1.5 eV too narrow, and can close."], "structure": {"origin_choice": 2, "cell": {"a": 5.458, "c": 9.796}, "sites": [["Sr", "4a", 0, 0.75, 0.125], ["Cu", "8d", 0, 0, 0.5], ["O", "8e", 0, 0.25, 0.1251]], "relaxed_in": "r²SCAN", "starting_structure": "a calculated one from the Materials Project"}, "values": {"binding_energy_from_the_valence_band_top_eV": 131.08, "counted_from": "the valence band's top"}, "ground_state": {"method": "r²SCAN", "program": "dft", "energy_above_hull_meV_per_atom": 29, "magnetic_order": "none"}, "notes_on_the_results": {"notes": ["The same calculation in plain r²SCAN gives 133.18 eV. Part of that difference is the core's own, and alike in all of the element's crystals."]}, "run_times": {"this_property": ["HSE06 single point (10 atoms, 72 k-points): 50 s on 16 vCPUs (Intel Xeon).", "r²SCAN DFPT permittivity and Born charges with their ground state (10 atoms, 147 k-points, 256-point k-mesh for the field's response in a reduced basis): 4.3 min on 16 vCPUs (Intel Xeon).", "pydefect, image-charge correction: 2 s on 4 vCPUs (Intel Xeon).", "HSE06 ΔSCF core-level binding energy from a ground state and a spin-polarised core-hole run (80 atoms, 9 k-points): 19 min on 32 vCPUs (AMD EPYC).", "r²SCAN single point (10 atoms, 72 k-points): 4 s on 4 vCPUs (AMD EPYC).", "r²SCAN ΔSCF core-level binding energy from a ground state and a spin-polarised core-hole run (80 atoms, 9 k-points): 2.4 min on 16 vCPUs (AMD EPYC).", "Together these used 12 vCPU-hours."]}}